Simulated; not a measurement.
{"step": "CHCCHCHC* → CCHCHCC* + H*", "face": "η₂-CuAl(001)", "about": "Part of a network of reactions for the thermal atomic layer deposition of CuAl on itself. The slab was cut from the crystal at rev-vdW-DF2's lattice (a = 12.064, b = 4.085, c = 6.914 Å), and is 11.3 Å thick, with its lowest 70% of atoms held and Al and Cu outermost. That cell is monoclinic, with β = 124.9°. In rev-vdW-DF2 it had the lowest surface energy of 43 endings of 6 low-index faces that aren't polar, each in its smallest cell, at chemical potentials midway between those of the film's equilibria with its two neighbouring solids. In rev-vdW-DF2's tests of this slab with Cl, CO and an adatom, a finer k-mesh than the energies' moved an energy of adsorption by up to 0.02 eV (1.6%), a wider cell (where the site was the same) by 0.01 eV (1.1%), and more held layers by 0.05 eV (3.6%), where the percentages are of those energies' mean size. The film is taken to be this form of the crystal, though it may grow in another, or be amorphous.", "method": "Plane-wave PAW DFT in our DFT code. rev-vdW-DF2 made the structures and vibrations, from starts that learned potentials proposed, and r²SCAN+rVV10, optB88-vdW and RPBE are single points on those structures. optB88-vdW is close kin to rev-vdW-DF2, so their agreement shows little, and RPBE has no dispersion, so it binds large fragments too weakly. A star marks what is adsorbed. Each fragment is alone in its cell on a clean face, where a film that grows is crowded and rough. Energies are electronic, with no zero-point energy unless they say so. The slab is Al60Cu55, with its lowest 80 atoms held, in a cell of 1.23 nm² by 27.5 Å, with a dipole correction. Its k-mesh is 2×2 shifted for structures and 3×3 shifted for energies, which are extrapolated from a Gaussian smearing of 0.2 eV. Each energy had a search for lower electronic states. rev-vdW-DF2's also tested for a magnet, and the other methods have spin only where it found one. Wavenumbers are with the slab held still, so by the reduced mass the stretch of a bond to one of its atoms is too low, by up to about half where that atom is much the lighter. Reactants and products are each at their lowest found, and apart, from runs that aren't among those timed here. Atoms count as bonded within 1.22 times the sum of their covalent radii plus 0.1 Å, and hollows of different stacking aren't told apart.", "search": "The learned potential PET-MAD began 18 scans and 40 guesses with the bonds half made, and refined the lowest, which it also tried at 24 other places. Another learned potential climbed from 32 copies of the lowest tops. DFT tried 2 of the lowest paths, and a lower one may exist. Moves between sites and conformers are taken to be faster than the step. One calculator jumped between all these structures, which is the likely cause of any warning on its trajectory's energy.", "known_errors": ["Against 15 barriers of small molecules on Ru, Rh, Ir and NiAl, derived from measurements (three are those of functionals that match molecular beams, one of them RPBE), the mean absolute error was 0.41 eV (46% of the mean size) in rev-vdW-DF2, 0.50 (55%) in r²SCAN+rVV10, 0.35 (39%) in optB88-vdW and 0.16 (18%) in RPBE. On average rev-vdW-DF2 put the 7 from the gas 0.56 eV (77%) too low, the 5 splittings on the surface 0.29 eV (31%) too low and the 3 recombinations 0.28 eV (22%) too high. In rev-vdW-DF2, 29 differences between them of over 0.2 eV (0.87 on average) were 58% off, and 86% had the right sign. So rev-vdW-DF2 missed our pass mark (0.2 eV and 25%, with differences under 50% off and 85% right in sign). RPBE met it. Trends between faces are barely tested. No measured case had a halogen, a precursor or a large ligand, or was on Mo or a silicide.", "A random 162 steps were searched again on PET-MAD alone, about three times as hard and from another seed. In rev-vdW-DF2 its top was over 0.1 eV lower (about 14% of a typical barrier) in 24, and that much higher in 11. Only 10 of the lower ones were converged saddles that lead to the products, and those were at most 0.5 eV lower.", "As a test of the program alone, VASP made r²SCAN+rVV10 single points on the same structures for 1099 steps of smaller fragments without spin. Its barriers differed from our DFT code's by a mean 0.004 eV (0.6% of their mean size), and by at most 0.03."], "outcome": "The top is a saddle that was converged on DFT's forces, with a negative curvature along its mode. DFT relaxations from its two sides gave the structures before and after it. Those could stop at 0.05 eV/Å, so either may be a shelf and no true minimum.", "top_above_the_reactants_eV": {"rev-vdW-DF2": 1.2, "r²SCAN+rVV10": 1.22, "optB88-vdW": 1.23, "RPBE": 1.25, "range": "0.05 eV, 4% of their mean size (0.03 eV without RPBE)"}, "reaction_energy_eV": {"rev-vdW-DF2": 0.37, "r²SCAN+rVV10": 0.33, "optB88-vdW": 0.33, "RPBE": 0.35, "range": "0.04 eV, 12% of their mean size (0.04 eV without RPBE)", "signs": "agree"}, "rates": {"about": "By transition-state theory, at kT/h over the highest in free energy of the top and the two sides, with no tunnelling, diffusion or count of equivalent paths. Where two fragments meet, a constant is per site, and is to be multiplied by both coverages. The adsorbate's atoms vibrate harmonically on a rigid slab, with imaginary modes and those under 50 cm⁻¹ raised to that, which understates the entropy of what is loosely bound.", "°C": [200, 300, 400], "forward": {"rev-vdW-DF2_zero_point_change_to_the_top_eV": -0.18, "rev-vdW-DF2_prefactor_over_the_top_at_300_°C_per_s": "1.4e+13", "log10_rate_constant_per_s": {"rev-vdW-DF2": [2.2, 4.2, 5.6], "r²SCAN+rVV10": [2.0, 4.0, 5.4], "optB88-vdW": [1.8, 3.9, 5.3], "RPBE": [1.6, 3.7, 5.2], "range": [0.6, 0.5, 0.4], "range_without_RPBE": [0.4, 0.3, 0.3]}}, "backward": {"rev-vdW-DF2_zero_point_change_to_the_top_eV": -0.06, "rev-vdW-DF2_prefactor_over_the_top_at_300_°C_per_s": "4.7e+12", "log10_rate_constant_per_s": {"rev-vdW-DF2": [4.5, 6.0, 7.0], "r²SCAN+rVV10": [3.9, 5.4, 6.5], "optB88-vdW": [3.7, 5.3, 6.4], "RPBE": [3.7, 5.3, 6.4], "range": [0.8, 0.7, 0.6], "range_without_RPBE": [0.8, 0.7, 0.6]}}}, "in_rev-vdW-DF2": {"apart": {"CHCCHCHC*": "C to 2 Al and 2 Cu; C to 1 Al (×2)", "CCHCHCC*": "C to 2 Al; C to 1 Al; C to 2 Al and 2 Cu", "H*": "H to 1 Al"}, "along_the_path": {"before": {"eV_against_the_top_on_the_structures_mesh": -1.2, "parting_C7–H8_Å": 1.1, "bonded": "C to 2 Al and 2 Cu; C to 1 Al (×2)"}, "top": {"eV_against_the_top_on_the_structures_mesh": 0.0, "parting_C7–H8_Å": 1.55, "bonded": "C to 2 Al and 2 Cu; C to 1 Al; C to 2 Al; H to 1 Al"}, "after": {"eV_against_the_top_on_the_structures_mesh": -0.7, "parting_C7–H8_Å": 3.04, "bonded": "C to 2 Al and 2 Cu; C to 1 Al; C to 2 Al; H to 1 Al"}}, "at_the_top": {"bonds_to_the_slab_Å": {"C1–Al(s)": [1.97, 2.01], "C1–Cu(s)": [2.17, 2.19], "C6–Al(s)": [2.23], "C7–Al(s)": [2.03, 2.36], "H8–Al(s)": [1.79]}, "own_bonds_Å": {"C1–C2": 1.45, "C2–H3": 1.1, "C2–C4": 1.38, "C4–H5": 1.09, "C4–C6": 1.41, "C6–C7": 1.29}, "bader_charge_e": -3.0, "bader_charges_e": {"C1": -1.51, "C2": -0.0, "H3": 0.01, "C4": 0.01, "H5": 0.05, "C6": -0.48, "C7": -0.68, "H8": -0.41}, "work_function_eV": {"clean": 4.09, "with_it": 4.13}, "d_band_centre_of_the_bonded_atoms_when_clean_eV": -3.45, "largest_move_of_a_slab_atom_Å": 0.6, "wavenumbers_cm-1": "1017i 98 194 207 238 310 315 379 428 510 583 684 721 774 874 974 1042 1066 1154 1347 1410 1795 3008 3065", "structure_Å": "C1 0.00 0.00 0.98; C2 -0.05 0.09 2.43; H3 -0.27 -0.80 3.04; C4 0.15 1.29 3.09; H5 0.13 1.35 4.18; C6 0.38 2.45 2.33; C7 0.03 3.46 1.62; H8 -1.51 3.61 1.53; Al(s) -0.81 -1.45 -0.09; Cu(s) -1.66 0.93 -0.10; Cu(s) 1.67 -1.01 0.04; Al(s) 0.81 1.69 0.27; Al(s) 0.49 4.78 0.15; Al(s) -2.68 3.32 0.20"}}, "run_times": ["a search for a fragment's poses with the learned potential PET-MAD (123 atoms): 871 s on 16 vCPUs (AMD EPYC).", "a search for a step's saddles with the learned potential PET-MAD (123 atoms): 620 s on 16 vCPUs (AMD EPYC).", "rev-vdW-DF2 search for a saddle and its ends in our DFT code, with the learned potential PET-MAD choosing the steps (123 atoms): 2,688 s on 16 vCPUs (Intel Xeon).", "rev-vdW-DF2 relaxation of a slab in our DFT code (115 atoms): 109 s on 16 vCPUs (Intel Xeon).", "rev-vdW-DF2 single point on a slab in our DFT code, with a search for lower electronic states, 3 runs (115 to 123 atoms): 61 to 696 s each on 16 vCPUs (AMD EPYC, Intel Xeon).", "r²SCAN+rVV10 single point on a slab in our DFT code, with a search for lower electronic states, 2 runs (115 to 123 atoms): 171 to 348 s each on 16 vCPUs (AMD EPYC, Intel Xeon).", "optB88-vdW single point on a slab in our DFT code, with a search for lower electronic states, 2 runs (115 to 123 atoms): 78 to 266 s each on 16 vCPUs (AMD EPYC, Intel Xeon).", "RPBE single point on a slab in our DFT code, with a search for lower electronic states, 2 runs (115 to 123 atoms): 43 to 190 s each on 16 vCPUs (AMD EPYC, Intel Xeon).", "searches for saddles and their ends with a learned potential, and not DFT (123 atoms): 16 s on one shared H100.", "rev-vdW-DF2 force constants of an adsorbate by finite differences in our DFT code, 2 runs (123 atoms): 593 to 693 s each on 16 vCPUs (AMD EPYC)."]}